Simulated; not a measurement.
{"formula": "Sc2Ru5GaSi2", "space_group": "P4/mbm", "property": "relaxed structure and formation energy", "method": {"name": "r²SCAN", "program": "dft", "known_error": "On alloys and other crystals with few anions or none in our tests, it missed measured formation enthalpies by 0.05 eV per atom and volumes by 1.5% on average. Its competing phases and elements may have used any of our builds. Put on one zero, their energies agreed within 0.13 meV per atom in nine of ten, but about one magnetic run in fifty ended in another state."}, "notes": ["A learned potential took the relaxation's first steps, and DFT finished it. No distortion of lower symmetry was looked for, except any that an order of spins or orbitals brings, so the crystal may be unstable against one.", "The hull is built from a list of measured and predicted phases of these elements, in the same method. Most of those were relaxed by a learned potential and then loosely by DFT, which in a few left the potential's cell as it was.", "In our tests the cohesive energies of 22 transition metals missed by 0.4 eV per atom on average, and a compound carries its elements' errors in proportion.", "The states at the Fermi level are averaged over about 0.1 eV.", "A label such as Ru1 counts that element's sites, in the structure's order.", "Our list of phases has no other structure of this formula, so none was compared."], "structure": {"cell": {"a": 9.675, "c": 3.159}, "sites": [["Sc", "4g", 0.1715, 0.6715, 0], ["Ru", "2c", 0, 0.5, 0.5], ["Ru", "8j", 0.0692, 0.2038, 0.5], ["Ga", "2a", 0, 0, 0], ["Si", "4g", 0.3703, 0.8703, 0]], "relaxed_in": "r²SCAN", "before_relaxation": {"source": "a calculated one from the Alexandria database", "space_group": "P4/mbm", "cell": {"a": 9.725, "c": 3.196}, "sites": [["Sc", "4g", 0.1715, 0.6715, 0], ["Ru", "2c", 0, 0.5, 0.5], ["Ru", "8j", 0.0688, 0.2038, 0.5], ["Ga", "2a", 0, 0, 0], ["Si", "4g", 0.37, 0.87, 0]]}}, "values": {"formation_energy_eV_per_atom": -0.708, "energy_above_hull_meV_per_atom": 0, "cohesive_energy_eV_per_atom": 5.88, "band_gap_eV": 0.0, "states_at_fermi_level_per_eV_per_atom": 0.63, "unenhanced_sommerfeld_coefficient_mJ_per_K2_per_mol_of_atoms": 1.5, "density_g_per_cm3": 8.1, "volume_Å3_per_atom": 14.79, "magnetic_order": "none", "dimensions_of_bonding": 3, "is_polar": false, "nearest_neighbours_Å": {"Ru–Si": 2.33, "Ru–Ga": 2.61, "Sc–Si": 2.72}, "neighbours": {"Sc": "3 Si (1 at 2.72 and 2 at 2.94 Å), 10 Ru (2 at 2.83, 4 at 2.98 and 4 at 3.06 Å) and 2 Sc at 3.16 Å", "Ru1": "4 Si at 2.38 Å, 4 Sc at 2.83 Å and 6 Ru (4 at 2.94 and 2 at 3.16 Å)", "Ru2": "2 Si at 2.33 Å (85° apart), 2 Ga at 2.61 Å, 6 Ru (3 at 2.94, 1 at 3.11 and 2 at 3.16 Å) and 4 Sc (2 at 2.98 and 2 at 3.06 Å)", "Ga": "8 Ru at 2.61 Å [cube]", "Si": "6 Ru (4 at 2.33 and 2 at 2.38 Å) and 3 Sc (1 at 2.72 and 2 at 2.94 Å)"}, "shortest_distances_of_other_pairs_Å": {"Ga–Ga": 3.16, "Si–Si": 3.16, "Sc–Ga": 3.59, "Ga–Si": 3.8}, "lowest_mixture_of_other_formulas": [{"formula": "Sc2Ru5Si3", "space_group": "P4/mbm", "share_of_atoms": 0.667, "formation_energy_eV_per_atom": -0.788, "structure_is_by_analogy": true}, {"formula": "ScRu3Ga2", "space_group": "P-3m1", "share_of_atoms": 0.267, "formation_energy_eV_per_atom": -0.488, "structure_is_by_analogy": true}, {"formula": "ScRu2", "space_group": "P6_3/mmc", "share_of_atoms": 0.033, "formation_energy_eV_per_atom": -0.404, "structure_is_from": "the Materials Project"}, {"formula": "ScRuGa", "space_group": "P-62m", "share_of_atoms": 0.033, "formation_energy_eV_per_atom": -0.665, "structure_is_by_analogy": true}], "energy_above_that_mixture_meV_per_atom": -17}, "notes_on_the_results": {"notes": ["The formation energy is relative to hcp Sc (ferromagnetic in r²SCAN, unlike the real metal; the moments lower that metal by about 40 meV per Sc atom), hcp Ru, α-Ga and diamond Si.", "The relaxed crystal is itself among the listed phases, one from Alexandria.", "No lower state came from starting with parallel or opposed spins."]}, "run_times": {"relaxation_and_ground_state": ["The learned potential PET-MAD, first guess at the structure, which DFT may not use (20 atoms): 13 s on 4 vCPUs (AMD EPYC).", "r²SCAN single point, 5 runs (20 atoms): from 37 s (108 k-points, light settings) to 70 s (108 k-points, spin-polarised, light settings) on 4 vCPUs (Intel Xeon), summing to 4.6 min.", "r²SCAN single point, 6 runs: from 8 s (20 atoms, 288 k-points) to 23 s (40 atoms, 54 k-points, spin-polarised, light settings) on 16 vCPUs, summing to 87 s.", "r²SCAN relaxation (20 atoms, 126 k-points, 5 steps): 17 s on 16 vCPUs (Intel Xeon).", "r²SCAN single point with band energies (20 atoms, 144 k-points, bands at 108 k-points): 21 s on 16 vCPUs (Intel Xeon).", "Together these used 53 vCPU-minutes."]}}